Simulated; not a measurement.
{"property": "how strain changes a hop's barrier", "host": "zinc-blende InP", "formula": "InP", "defect": "As on a site of P paired with a vacancy of P", "symbol": "As_P–v_P", "method": "Plane-wave PAW DFT, in a supercell of 256 sites with one k-point away from Γ, Gaussian smearing of 0.01 eV and no symmetry, at 0 K and without vibrations, dispersion or spin–orbit coupling. The starts are the lowest form and the highest saddle of the lowest path for long-range travel that a search with elastic bands had found in r²SCAN, without strain and with an older build. That path keeps the vacancy within 5.8 Å of the guest. r²SCAN relaxed the atoms to 0.005 eV/Å without strain, and to 0.01 at each strain of the series. The saddle, to twice those forces, came from a minimum-mode search that tested its curvature and order once but not its ends, and was mostly followed by relaxations across that mode and our own Newton steps along it. HSE06 and PBEsol each moved the atoms again, without strain. Each method has its own lattice and elastic constants, and its cutoff's middle is 450 eV in r²SCAN, 390 eV in HSE06 and 390 eV in PBEsol. Each relaxed cell was searched for lower electronic states. A strained one starts from the unstrained structure and magnetic order, so another form may come lower under strain. Dipoles come from the stress less the perfect supercell's, averaged over the defect's own symmetry. Charged formation energies have Kumagai and Oba's correction, with r²SCAN's static permittivity and its slope in the strain. Their dipoles take the band edge's own slope, in place of the program's estimated offset. A barrier is a plain difference of energies.", "known_error": "This kind missed its check against measurements. The main methods missed five measured migration volumes, all small, by 93% of their mean size on average. Only one was in a host with a gap, germanium, where r²SCAN has the right sign but over twice the size. No saddle's anisotropy was checked. A migration volume can depend on the supercell's size, mostly in oxides and Ge. In r²SCAN a larger supercell changed 13 of 77 migration volumes by over 10% and 0.5 Å³, with a median of 19% among those. Ten of them were among the 32 in oxides, and two among the five in Ge.", "definitions": "Strain and stress are positive in tension. The conventional cell's a lies along x and its b in the plane of x and y, and tensors are listed as xx, yy, zz, yz, xz and xy. The elastic dipole is minus the formation energy's slope in the strain, with the atoms' chemical potentials fixed. The relaxation volume is that energy's slope in the pressure, where 1 Å³ is 6.24 meV/GPa. It's the crystal's change of volume at a fixed number of sites. An atom's listed neighbours are only its nearest, and may leave out bonds that are over about a tenth longer. So these volumes and the series leave out the new site that a vacancy's atom may take elsewhere, which its formation volume and enthalpy would include. A charged defect's values depend on where its electrons go, and have the Fermi level tied to the valence band's top unless they name the conduction band. Where a strain splits either edge, dipoles and slopes take its mean. The barrier is the saddle's energy over the lowest form's, which needn't lie beside it, and leaves out the defect's formation. The migration dipole is the saddle's less the mean over the lowest form's orientations, and a positive migration volume means that pressure raises the barrier. Under biaxial strain the crystal is a film on the named plane with a free face, and under uniaxial stress a bar along the named direction with free sides, both by linear elasticity. Slopes are for the printed orientation under each equivalent plane or direction. The series takes at each sign the one that lowers the energy most, as if the defect could turn, and does so for the form and the saddle separately, so it gives the easiest copy of this hop, which needn't be enough for long-range travel. The barrier's slopes hold only while a strain splits the lowest form's orientations by less than kT.", "notes": ["Another saddle on the path lay within 0.15 eV of this one, and could become the highest under strain.", "Another form lay within 0.15 eV of the lowest, and could fall below it under strain.", "This charge needn't be the stable one at a given Fermi level."], "host_crystal": {"space_group": "F-43m", "a_b_c_Å": {"r²SCAN": [5.907, 5.907, 5.907], "HSE06": [5.902, 5.902, 5.902], "PBEsol": [5.878, 5.878, 5.878]}, "volume_per_atom_Å3": {"r²SCAN": 25.76, "HSE06": 25.7, "PBEsol": 25.39}, "bulk_modulus_GPa": {"r²SCAN": 68, "HSE06": 69, "PBEsol": 67}, "elastic_constants_in_r²SCAN_GPa": {"C11": 98, "C12": 53, "C44": 46}, "band_gap_eV": {"r²SCAN": 1.03, "HSE06": 1.36, "PBEsol": 0.57}, "gap_under_pressure_meV_per_GPa": {"r²SCAN": 85.5, "HSE06": 88.5, "PBEsol": 80.2}}, "lowest_form": {"charge": 1, "net_spin_μB": 0, "structure_in_r²SCAN": {"point_group_within_0.04_Å": "m", "in_words": "One As has 4 In at 2.62 to 2.73 Å, and lies 0.25 Å from a site of P, which in the perfect crystal has 4 neighbours at a mean 2.56 Å. A site of P, which in the perfect crystal has 4 neighbours at a mean 2.56 Å, is empty, with 2 In at 2.09 to 2.19 Å and 2 In at 2.92 Å from its middle. The host's other largest moves are In by 0.54 Å, In by 0.41 Å, In by 0.36 Å and In by 0.36 Å.", "nearest_atoms_Å": ["As -1.39 -1.39 0.03", "In 0.29 0.29 1.37", "In 2.58 2.58 1.37", "In -0.07 -3.06 -1.50", "In -3.06 -0.07 -1.50", "In -2.98 -2.98 1.47", "In -0.30 3.08 -1.70", "In 3.08 -0.30 -1.70"]}, "Bader_charges_and_volumes_in_r²SCAN": "As -0.83 e and 32.8 Å³; the perfect host's In +0.98 e and 21.6 Å³; the perfect host's P -0.98 e and 30.0 Å³", "elastic_dipole_eV": {"r²SCAN": [-2.2, -2.2, 0.3, 0.2, 0.2, -3.9], "HSE06": [-1.8, -1.8, 1.0, 0.2, 0.2, -4.2], "PBEsol": [-2.9, -2.9, -1.0, 0.2, 0.2, -3.3]}, "relaxation_volume_Å3": {"r²SCAN": -3.1, "HSE06": -2.0, "PBEsol": -5.4}, "relaxation_volume_with_the_Fermi_level_at_the_conduction_band_Å3": {"r²SCAN": 10.6, "HSE06": 12.1, "PBEsol": 7.5}}, "saddle": {"charge": 1, "net_spin_μB": 0, "structure_in_r²SCAN": {"point_group_within_0.04_Å": "1", "in_words": "One As has 4 In at 2.58 to 2.63 Å, and lies 0.30 Å from a site of P, which in the perfect crystal has 4 neighbours at a mean 2.56 Å. One P lies between the sites, with 1 In at 2.44 Å and 2 In at 2.61 to 2.64 Å. A site of P, which in the perfect crystal has 4 neighbours at a mean 2.56 Å, is empty, with 1 In at 2.23 Å and 3 In at 2.42 to 2.63 Å from its middle. A site of P, which in the perfect crystal has 4 neighbours at a mean 2.56 Å, is empty, with 1 In at 2.37 Å, 1 In at 2.65 Å, 1 In at 3.02 Å and 1 In at 3.51 Å from its middle. The host's other largest moves are In by 0.97 Å, In by 0.47 Å and In by 0.38 Å.", "nearest_atoms_Å": ["P -0.09 -0.40 -0.75", "As 1.04 2.29 1.27", "In 0.13 -2.83 -0.89", "In -3.06 0.59 -0.21", "In 2.30 -2.52 -3.03", "In 2.31 0.54 -0.20", "In -0.45 0.70 2.65", "In 2.57 3.69 2.83", "In -0.61 0.62 -3.10", "In -0.54 3.68 -0.32", "In -3.69 -2.71 2.96"]}, "Bader_charges_and_volumes_in_r²SCAN": "As -0.84 e and 30.4 Å³; P -0.86 e and 30.4 Å³", "elastic_dipole_eV": {"r²SCAN": [-2.4, 10.9, 0.1, 3.4, 0.6, -3.7], "HSE06": [-2.1, 11.2, 0.6, 3.0, 0.6, -3.4], "PBEsol": [-3.2, 9.0, -1.8, 2.8, 0.3, -3.2]}, "relaxation_volume_Å3": {"r²SCAN": 6.7, "HSE06": 7.5, "PBEsol": 3.1}, "relaxation_volume_with_the_Fermi_level_at_the_conduction_band_Å3": {"r²SCAN": 20.4, "HSE06": 21.7, "PBEsol": 16.0}}, "hop": {"largest_moves_between_its_ends": "P by (-1.3, 0.7, 1.1) Å and In by (0.8, -0.3, -0.7) Å", "barrier_eV": {"r²SCAN": 2.41, "HSE06": 2.47, "PBEsol": 2.13}, "migration_dipole_eV": {"r²SCAN": [-1.1, 12.3, 1.4, 3.4, 0.6, -3.7], "HSE06": [-1.2, 12.1, 1.5, 3.0, 0.6, -3.4], "PBEsol": [-1.0, 11.2, 0.4, 2.8, 0.3, -3.2]}, "migration_volume_Å3": {"r²SCAN": 9.8, "HSE06": 9.6, "PBEsol": 8.5}, "slopes_of_the_barrier": {"meV_per_%_of_biaxial_strain": {"(0 0 1)": {"r²SCAN": -96, "HSE06": -94, "PBEsol": -97}, "(0 1 0)": {"r²SCAN": 131, "HSE06": 127, "PBEsol": 131}, "(1 0 0)": {"r²SCAN": -149, "HSE06": -149, "PBEsol": -128}}, "meV_per_%_of_strain_under_uniaxial_stress": {"[1 1 0]": {"r²SCAN": -11, "HSE06": -12, "PBEsol": -16}, "[1 -1 0]": {"r²SCAN": -85, "HSE06": -80, "PBEsol": -80}, "[1 0 -1]": {"r²SCAN": 71, "HSE06": 69, "PBEsol": 67}, "[0 1 1]": {"r²SCAN": -108, "HSE06": -104, "PBEsol": -92}, "[0 1 -1]": {"r²SCAN": -40, "HSE06": -43, "PBEsol": -34}, "[1 0 1]": {"r²SCAN": 58, "HSE06": 56, "PBEsol": 61}}}, "classical_rates_with_an_assumed_prefactor_of_1e13_per_s": {"at_400_°C": {"log10_of_hops_per_s": {"r²SCAN": -5.0, "HSE06": -5.5, "PBEsol": -3.0}, "factor_at_1_GPa_of_pressure": {"r²SCAN": 0.35, "HSE06": 0.36, "PBEsol": 0.4}, "range_of_the_methods_in_decades": 2.5}}}, "agreement_of_the_methods": "Each of the defect's volumes and slopes has 3 methods. Of the 14 that aren't close to zero, they agree on every sign, and their range is a median 15% of the largest size.", "series_in_r²SCAN": {"hydrostatic_pressure": {"volume_change_%": [-1.5, 0.0, 1.5], "pressure_GPa": [1.06, 0.0, -0.99], "lowest_form": {"mean_distance_from_As_to_its_4_nearest_In_Å": [2.644, 2.659, 2.673], "mean_distance_from_an_empty_site_of_P_to_its_neighbours_Å": [2.474, 2.529, 2.579]}, "saddle": {"mean_distance_from_As_to_its_4_nearest_In_Å": [2.591, 2.602, 2.615], "mean_distance_from_an_empty_site_of_P_to_its_neighbours_less_any_that_has_left_its_site_Å": [2.628, 2.669, 2.707]}, "barrier_eV": [2.467, 2.408, 2.341]}, "biaxial_strain_on_(0 0 1)_unless_another_is_named": {"strain_%": [-2.0, -1.0, 0.0, 1.0, 2.0], "stress_GPa": [-1.98, -0.96, 0.0, 0.9, 1.75], "volume_change_per_unit_strain": 0.91, "lowest_form": {"plane": ["(0 0 1)", "(0 0 1)", null, "(0 1 0)", "(0 1 0)"], "mean_distance_from_As_to_its_4_nearest_In_Å": [2.643, 2.651, 2.659, 2.668, 2.679], "mean_distance_from_an_empty_site_of_P_to_its_neighbours_Å": [2.498, 2.509, 2.529, 2.565, 2.6]}, "saddle": {"plane": ["(0 1 0)", "(0 1 0)", null, "(1 0 0)", "(1 0 0)"], "mean_distance_from_As_to_its_4_nearest_In_Å": [2.588, 2.594, 2.602, 2.611, 2.619], "mean_distance_from_an_empty_site_of_P_to_its_neighbours_less_any_that_has_left_its_site_Å": [2.617, 2.639, 2.669, 2.691, 2.709]}, "barrier_eV": [2.161, 2.296, 2.408, 2.271, 2.129]}, "uniaxial_stress_along_[1 1 0]_unless_another_is_named": {"strain_%": [-1.0, 0.0, 1.0], "stress_GPa": [-0.94, 0.0, 0.91], "volume_change_per_unit_strain": 0.45, "lowest_form": {"direction": ["[1 1 0]", null, "[1 -1 0]"], "mean_distance_from_As_to_its_4_nearest_In_Å": [2.655, 2.659, 2.662], "mean_distance_from_an_empty_site_of_P_to_its_neighbours_Å": [2.532, 2.529, 2.544]}, "saddle": {"direction": ["[1 0 -1]", null, "[0 1 1]"], "mean_distance_from_As_to_its_4_nearest_In_Å": [2.599, 2.602, 2.606], "mean_distance_from_an_empty_site_of_P_to_its_neighbours_less_any_that_has_left_its_site_Å": [2.651, 2.669, 2.68]}, "barrier_eV": [2.392, 2.408, 2.321]}}, "run_times": ["r²SCAN relaxation and search for lower states of the perfect supercell, in the DFT code (256 atoms): 167 s on 32 vCPUs (AMD EPYC).", "r²SCAN relaxation and search for lower states, in the DFT code (255 atoms): 328 s on 32 vCPUs (Intel Xeon).", "r²SCAN relaxations and searches for lower states under strain of the perfect supercell, in the DFT code, 8 runs (256 atoms): 262 to 556 s each on 32 vCPUs (AMD EPYC).", "r²SCAN relaxations and searches for lower states under strain, in the DFT code (255 atoms): 2,333 s on 32 vCPUs (AMD EPYC).", "r²SCAN saddle search and search for lower states, in the DFT code (255 atoms): 2,072 s on 32 vCPUs (AMD EPYC).", "r²SCAN saddle searches and searches for lower states under strain, in the DFT code (255 atoms): 6,910 s on 32 vCPUs (AMD EPYC).", "HSE06 relaxation and search for lower states of the perfect supercell, in the DFT code (256 atoms): 72 s on one H200.", "HSE06 relaxation and search for lower states, in the DFT code (255 atoms): 80 s on one H200.", "HSE06 saddle search and search for lower states, in the DFT code (255 atoms): 312 s on one H200.", "PBEsol relaxation and search for lower states of the perfect supercell, in the DFT code (256 atoms): 129 s on 32 vCPUs (AMD EPYC).", "PBEsol relaxation and search for lower states, in the DFT code (255 atoms): 208 s on 32 vCPUs (AMD EPYC).", "PBEsol saddle search and search for lower states, in the DFT code (255 atoms): 208 s on 32 vCPUs (AMD EPYC)."]}